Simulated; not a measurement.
{"material": "LaRu3Si2", "space_group": "P6/mmm (191)", "method": "Plane-wave PAW DFT in our DFT code, on a perfect, fully ordered crystal, which may really be disordered, or stable only at another pressure or temperature. The main method, r²SCAN, relaxed it at 0 K within its space group, and searched its primitive cell for a lower electronic or magnetic state. Its Fermi surface is in r²SCAN, PBEsol, LAK (the meta-GGA of Lebeda, Aschebrock and Kümmel), HSE06 and r²SCAN with spin–orbit coupling, all from that structure and any moments, with no further search. Spin–orbit coupling is left out unless it's named. The interpolated bands were cut into sheets at a row of energies, for a thermal mean at 295 K, and Chambers's formula was summed over the electrons' semiclassical orbits on them, without magnetic breakdown. Except in any section on phonons, the scattering isn't calculated. Every state is assumed to have either the same mean free path λ or the same relaxation time, whose size then cancels from the weak-field Hall coefficient.", "definitions": "The Hall tensor R is that of E = (R B) × J, and is negative for electrons. Its mean is a third of its trace. The Hall density is 1/|eR|, from that mean, and counts the carriers only for a single round pocket. ρλ is the resistivity times an equal path, and its mean is that of the mean conductivity. The Hall mobility is the size of the mean R over the mean resistivity, so in an anisotropic metal it mixes directions. It's left out where the anisotropy is extreme, or puts it above the mobility for every choice of axes. The ballistic conductance is per area of the named plane. x lies along a, y in the plane of a and b, and z at right angles to both.", "tests": "Our tests, as shares of a Hall tensor's largest component (or of 0.5e-10 m³/C, if that is more), for assumed scattering: in the main method, finer meshes and sheets moved about 4,000 metals' tensors at 0 K by a median 0.3%, about one in 100 by over 10%, and the worst by 56%. Our own sum over the triangles stands in for the orbits where the usual sheets failed, where ρλ differs over tenfold between directions, or where the tensors at 0 and 295 K lie very far apart. In PBEsol, VASP with BoltzTraP2 repeated 131 cells of up to 8 atoms within a median 2.5% for equal paths and 5% for equal times, though a tenth were over about 20% off, and the worst 73%. The finer settings moved the mean transverse magnetoresistance at 100 T nm by a median 0.3% of itself and up to 20%, where it's over 0.001%. HSE06's k-mesh is twice as coarse as the others', and neither it nor the phonons' meshes were tested.", "lab_check": "Our Hall coefficients missed their lab check, which was fixed beforehand for equal paths. In 15 nonmagnetic compounds at room temperature, two of them silicides and none an aluminide, the main method's differed from the measured ones by a median 59%, with one sign wrong, and 5 of 14 elements' signs were wrong too. For equal times the compounds' differed by 57%, with no sign wrong. With the phonons' own scattering they differed by 39%, with no sign wrong, in the 14 that gave a value. Most of the measurements are of films or were read off figures, and three doubtful ones were left out. Other studies of three of our worst misses, which we looked for only afterwards, differ from those used by up to tenfold and lie nearer to ours, so these figures may overstate our errors up to twofold.", "doubts": ["Some of these results are doubtful; see the notes after them."], "with_the_phonons'_scattering": "Its phonons weren't calculated, so its stability is unchecked too.", "Hall_coefficient_at_295_K_for_assumed_scattering_1e-10_m3_C": {"r²SCAN": {"equal_mean_free_paths": {"field along a": 1.85, "field along c": -16.9, "mean": -4.41}, "equal_relaxation_times": {"field along a": 8.01, "field along c": -10.5, "mean": 1.83}}, "PBEsol": {"equal_mean_free_paths": {"field along a": 1.23, "field along c": -11.9, "mean": -3.15}, "equal_relaxation_times": {"field along a": 7.43, "field along c": -0.551, "mean": 4.77}}, "LAK": {"equal_mean_free_paths": {"field along a": 2.36, "field along c": -19.2, "mean": -4.84}, "equal_relaxation_times": {"field along a": 7.12, "field along c": -22.5, "mean": -2.74}}, "HSE06": {"equal_mean_free_paths": {"field along a": 1.44, "field along c": -15.4, "mean": -4.18}, "equal_relaxation_times": {"field along a": 5.78, "field along c": -28.6, "mean": -5.67}}, "r²SCAN with spin–orbit coupling": {"equal_mean_free_paths": {"field along a": 2.1, "field along c": -17.5, "mean": -4.43}, "equal_relaxation_times": {"field along a": 7.94, "field along c": -12.1, "mean": 1.26}}}, "its_mean_for_equal_paths": {"sign": "All 5 methods with a value have it negative, though they share that assumption.", "range_across_methods_1e-10_m3_C": 1.69, "as_percent_of_their_mean_size": 40.0, "equal_times_give_the_opposite_sign_in": ["r²SCAN", "PBEsol", "r²SCAN with spin–orbit coupling"]}, "from_that_mean": {"LAK": {"sign": "as of electrons", "Hall_density_1e22_per_cm3": 1.29, "Hall_density_per_atom": 0.215, "Hall_mobility_for_each_nm_of_path_cm2_V_s": 1.32}, "HSE06": {"sign": "as of electrons", "Hall_density_1e22_per_cm3": 1.49, "Hall_density_per_atom": 0.249, "Hall_mobility_for_each_nm_of_path_cm2_V_s": 1.12}}, "by_band_in_r²SCAN_for_equal_paths": {"about": "The bands near the Fermi level, upwards in energy, but for those with next to no part. Two that a screw axis sticks together on a face of the zone count as one.", "bands": [{"percent_of_the_conductivity": 7.9, "part_of_the_mean_Hall_coefficient_1e-10_m3_C": 5.52}, {"percent_of_the_conductivity": 92.1, "part_of_the_mean_Hall_coefficient_1e-10_m3_C": -9.93}]}, "magnetoresistance": {"about": "The rise of the resistivity in a field, in % and to no finer than 0.001, for equal paths. It depends only on the field times the path. A mean is over fields and currents along x, y and z. These values have no lab check.", "transverse_mean": {"r²SCAN": {"100 T nm": 0.97, "1000 T nm": 40.0}, "PBEsol": {"100 T nm": 1.2, "1000 T nm": 44.0}, "LAK": {"100 T nm": 0.9, "1000 T nm": 38.0}, "HSE06": {"100 T nm": 0.79, "1000 T nm": 39.0}, "r²SCAN with spin–orbit coupling": {"100 T nm": 0.99, "1000 T nm": 40.0}}, "longitudinal_mean": {"r²SCAN": {"100 T nm": 0.2, "1000 T nm": 8.0}, "PBEsol": {"100 T nm": 0.25, "1000 T nm": 8.3}, "LAK": {"100 T nm": 0.21, "1000 T nm": 7.7}, "HSE06": {"100 T nm": 0.16, "1000 T nm": 6.5}, "r²SCAN with spin–orbit coupling": {"100 T nm": 0.2, "1000 T nm": 8.0}}, "in_r²SCAN_at_100_T_nm": {"field along x": {"current along x": 0.29, "current along y": 1.2, "current along z": 0.26}, "field along y": {"current along x": 1.2, "current along y": 0.29, "current along z": 0.26}, "field along z": {"current along x": 1.5, "current along y": 1.5, "current along z": 0.012}}}, "Fermi_surface": {"r²SCAN": {"rho_lambda_1e-16_ohm_m2": {"along a": 52.4, "along c": 20.4, "mean": 34.4}, "mean_speed_1e5_m_s": 4.17, "ballistic_conductance_1e15_S_m2": {"(0001)": 0.287, "(10-10)": 0.159, "(11-20)": 0.157, "(10-11)": 0.273}}, "PBEsol": {"rho_lambda_1e-16_ohm_m2": {"along a": 42.8, "along c": 19.4, "mean": 30.5}, "mean_speed_1e5_m_s": 3.72, "ballistic_conductance_1e15_S_m2": {"(0001)": 0.315, "(10-10)": 0.19, "(11-20)": 0.189, "(10-11)": 0.297}}, "LAK": {"rho_lambda_1e-16_ohm_m2": {"along a": 61.8, "along c": 20.2, "mean": 36.6}, "mean_speed_1e5_m_s": 4.32, "ballistic_conductance_1e15_S_m2": {"(0001)": 0.282, "(10-10)": 0.138, "(11-20)": 0.136, "(10-11)": 0.266}}, "HSE06": {"rho_lambda_1e-16_ohm_m2": {"along a": 67.4, "along c": 19.7, "mean": 37.3}, "mean_speed_1e5_m_s": 5.24, "ballistic_conductance_1e15_S_m2": {"(0001)": 0.284, "(10-10)": 0.13, "(11-20)": 0.128, "(10-11)": 0.266}}, "r²SCAN with spin–orbit coupling": {"rho_lambda_1e-16_ohm_m2": {"along a": 52.9, "along c": 20.4, "mean": 34.6}, "mean_speed_1e5_m_s": 4.15, "ballistic_conductance_1e15_S_m2": {"(0001)": 0.286, "(10-10)": 0.158, "(11-20)": 0.156, "(10-11)": 0.272}}}, "at_0_K": {"Hall_coefficient_1e-10_m3_C": {"r²SCAN": {"equal_mean_free_paths": {"field along a": 0.88, "field along c": -18.2, "mean": -5.49}, "equal_relaxation_times": {"field along a": 8.07, "field along c": -11.3, "mean": 1.61}}}, "largest_change_of_a_component_with_finer_meshes_and_sheets_in_r²SCAN": {"equal_mean_free_paths": {"1e-10_m3_C": 0.037, "percent_of_the_largest_component": 0.2}, "equal_relaxation_times": {"1e-10_m3_C": 0.011, "percent_of_the_largest_component": 0.1}}}, "copper_calculated_likewise": {"Hall_coefficient_at_295_K_1e-10_m3_C": {"with_the_phonons'_scattering": {"r²SCAN": -0.399, "PBEsol": -0.389, "RPBE": -0.477}, "equal_mean_free_paths": {"r²SCAN": -0.357, "PBEsol": -0.358, "LAK": -0.35, "HSE06": -0.375}, "equal_relaxation_times": {"r²SCAN": -0.452, "PBEsol": -0.453, "LAK": -0.444, "HSE06": -0.472}}, "transverse_magnetoresistance_at_100_T_nm_percent": {"r²SCAN": 0.027, "PBEsol": 0.027, "LAK": 0.027, "HSE06": 0.028}}, "structure_in_r²SCAN": {"conventional_cell": {"lengths_A": [5.9385, 5.9385, 3.2754], "angles_deg": [90.0, 90.0, 120.0]}, "primitive_vectors_A": [[5.9385, 0.0, 0.0], [-2.9692, 5.1429, 0.0], [0.0, 0.0, 3.2754]], "fractional_sites": [["La", 0.0, 0.0, 0.0], ["Ru", 0.5, 0.0, 0.5], ["Ru", 0.0, 0.5, 0.5], ["Ru", 0.5, 0.5, 0.5], ["Si", 0.3333, 0.6667, 0.0], ["Si", 0.6667, 0.3333, 0.0]]}, "notes_on_the_results": {"doubts": ["The mean Hall coefficient's sign depends on the scattering: r²SCAN's for equal paths is the opposite of that for equal times, and so may be wrong.", "In r²SCAN its ρλ differs 2.6-fold between directions, so a polycrystal's Hall coefficient can lie far from this mean."]}, "run_times": ["r²SCAN relaxation of the crystal, with a search for lower electronic states, in our DFT code (6 atoms): 40 s on 32 vCPUs (AMD EPYC).", "r²SCAN Fermi sheets at 295 K, with their orbits in a magnetic field, in our DFT code (6 atoms): 66 s on 16 vCPUs (Intel Xeon).", "r²SCAN Fermi sheets at 0 K, with their orbits in a magnetic field, in our DFT code, 2 runs (6 atoms): 14 to 21 s each on 16 vCPUs (AMD EPYC, Intel Xeon).", "PBEsol Fermi sheets at 295 K, with their orbits in a magnetic field, in our DFT code (6 atoms): 48 s on 16 vCPUs (Intel Xeon).", "LAK Fermi sheets at 295 K, with their orbits in a magnetic field, in our DFT code (6 atoms): 102 s on 16 vCPUs (Intel Xeon).", "HSE06 Fermi sheets at 295 K, with their orbits in a magnetic field, in our DFT code (6 atoms): 53 s on 16 vCPUs (AMD EPYC).", "r²SCAN with spin–orbit coupling Fermi sheets at 295 K, with their orbits in a magnetic field, in our DFT code (6 atoms): 49 s on 16 vCPUs (AMD EPYC)."]}